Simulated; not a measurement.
{"formula": "Li2LaPuO2Se2", "space_group": "P4mm", "property": "relaxed structure and formation energy", "method": {"name": "r²SCAN", "program": "dft", "known_error": "On compounds of Pa to Cm in our tests, with or without rVV10, it missed over 50 measured formation enthalpies by 0.07 to 0.08 eV per atom and 147 volumes by 2.2% on average."}, "notes": ["A learned potential took the relaxation's first steps, and DFT finished it. No distortion of lower symmetry was looked for, except any that an order of spins or orbitals brings, so the crystal may be unstable against one.", "The values with spin–orbit coupling rest on a further run, with no atom moved and the spins started along c. All the others leave it out. With Pa to Cm we haven't tested the coupling's effect on the formation energy against measurement, and it can differ much between functionals and between programs.", "The hull is built from a list of measured and predicted phases of these elements, in the same method. Most of those were relaxed by a learned potential and then loosely by DFT, which in a few left the potential's cell as it was.", "In our tests the cohesive energies of Th to Cm missed by up to 1 eV per atom.", "The density takes Pu's mass number as 244.", "A label such as Se1 counts that element's sites, in the structure's order.", "Our list of phases has no other structure of this formula, so none was compared.", "A partly filled 5f shell has several states in r²SCAN, and a calculation can end in one that is up to 0.1 eV per atom above the lowest, with another gap and another ranking of the magnetic orders.", "The moments on plutonium are the spins alone, without the orbital moment, which opposes the spin and is usually as large or larger. The real moments on plutonium, and their order, may be quite different, or they may vanish. With five 5f electrons plutonium's real moment is about 1 μB at most, and with six it is zero, so a larger spin here doesn't mean a larger real moment.", "Plutonium has no stable isotope, so this crystal is radioactive.", "Its two gaps alone don't show whether spin–orbit coupling has inverted the bands.", "With spin–orbit coupling a gap in r²SCAN is usually too narrow, unless the bands are inverted, so it needn't be nearer the real one than the gap without.", "r²SCAN can choose the wrong magnetic order, or give one to a crystal that really has none."], "caution": "Some of these results are doubtful; see the notes after them.", "values": {"formation_energy_eV_per_atom": -2.553, "energy_above_hull_meV_per_atom": 12, "cohesive_energy_eV_per_atom": 5.19, "band_gap_eV": 0.63, "gap_is_direct": false, "least_direct_gap_eV": 0.67, "density_g_per_cm3": 6.59, "volume_Å3_per_atom": 18.49, "magnetic_order": "ferromagnetic", "kind_of_order_is_decided_in_this_method": false, "net_moment_μB_per_formula_unit": 5.0, "formation_energy_with_spin_orbit_eV_per_atom": -2.551, "band_gap_with_spin_orbit_eV": 0.34, "dimensions_of_bonding": 3, "is_polar": true, "nearest_neighbours_Å": {"Pu–O": 2.34, "La–O": 2.38, "Li–Se": 2.54}, "neighbours": {"Li": "4 Se (2 at 2.54 and 2 at 2.56 Å) [LiSe₄ tetrahedron, angles 104 to 112°]", "La": "4 O at 2.38 Å and 4 Se at 3.36 Å [LaO₄Se₄ square antiprism; 1 more Se at 4.15 Å]", "Pu": "4 O at 2.34 Å and 4 Se at 3.35 Å", "O": "2 Pu at 2.34 Å and 2 La at 2.38 Å", "Se1": "4 Li at 2.54 Å and 4 Pu at 3.35 Å", "Se2": "4 Li at 2.56 Å and 4 La at 3.36 Å"}, "shortest_distances_of_other_pairs_Å": {"Li–Li": 2.86, "La–Pu": 3.74, "Li–Pu": 3.85, "Li–La": 3.9}, "lowest_mixture_of_other_formulas": [{"formula": "LiLaOSe", "space_group": "P4/nmm", "share_of_atoms": 0.5, "formation_energy_eV_per_atom": -2.692, "structure_is_from": "OQMD"}, {"formula": "Pu2O2Se", "space_group": "P-3m1", "share_of_atoms": 0.312, "formation_energy_eV_per_atom": -3.041, "structure_is_by_analogy": true}, {"formula": "Li2Se", "space_group": "Fm-3m", "share_of_atoms": 0.188, "formation_energy_eV_per_atom": -1.429, "structure_is_from": "the Materials Project"}], "energy_above_that_mixture_meV_per_atom": 12}, "structure": {"cell": {"a": 4.05, "c": 9.022}, "sites": [["Li", "2c", 0.5, 0, 0], ["La", "1a", 0, 0, 0.3699], ["Pu", "1b", 0.5, 0.5, 0.6372], ["O", "2c", 0.5, 0, 0.5079], ["Se", "1a", 0, 0, 0.8302], ["Se", "1b", 0.5, 0.5, 0.1742]], "relaxed_in": "r²SCAN", "before_relaxation": {"source": "a calculated one from the Open Quantum Materials Database", "space_group": "P4mm", "cell": {"a": 4.056, "c": 8.997}, "sites": [["Li", "2c", 0.5, 0, 0], ["La", "1a", 0, 0, 0.3658], ["Pu", "1b", 0.5, 0.5, 0.6358], ["O", "2c", 0.5, 0, 0.5035], ["Se", "1a", 0, 0, 0.8299], ["Se", "1b", 0.5, 0.5, 0.1731]]}}, "notes_on_the_results": {"notes": ["Through its 4 Se, Li shares edges with 4 Li, 2 La and 2 Pu, and corners with 4 Li (Li–Se–Li 104 to 106°), 4 La and 4 Pu. Through its 4 O and 4 Se, La shares faces with 4 La, edges with 4 Li and 4 Pu, and corners with 8 Li and 4 La. Through its 4 O and 4 Se, Pu shares faces with 4 Pu, edges with 4 Li and 4 La, and corners with 8 Li and 4 Pu.", "The formation energy is relative to bcc Li, double hcp La, distorted δ-Pu (not its usual form, antiferromagnetic in r²SCAN, unlike the real metal), O₂ molecules and trigonal Se.", "The magnetic order is undecided, since an order that lay near or below parallel spins in rougher runs has no final run on this structure.", "A distortion to a lower symmetry shifts atoms by up to 0.01 Å, which is averaged out in the structure that is given.", "The band gap is indirect, from A to a point near k = (0.41, 0, 0.5). Both edges of the gap belong to the majority spin. The least direct gap within one spin lies at R. r²SCAN puts the filled 5f levels of plutonium too high and the empty ones too low, so the real gap may be much wider than r²SCAN's. Here k is in the reciprocal axes of the conventional cell."]}, "run_times": {"relaxation_and_ground_state": ["The learned potential PET-OMat, first guess at the structure, which DFT may not use (8 atoms): 8 s on 4 vCPUs (AMD EPYC).", "r²SCAN single point, 13 runs (spin-polarised): from 29 s (16 atoms, 36 k-points, light settings) to 2.1 min (32 atoms, 18 k-points, light settings) on 4 vCPUs (Intel Xeon), summing to 13 min.", "r²SCAN single point, 2 runs (16 atoms, 120 k-points, spin-polarised): 27 to 93 s each on 16 vCPUs.", "r²SCAN relaxation (8 atoms, 128 k-points, spin-polarised, 7 steps): 3.5 min on 4 vCPUs (Intel Xeon).", "r²SCAN relaxation (16 atoms, 64 k-points, spin-polarised, 8 steps): 2.3 min on 16 vCPUs (Intel Xeon).", "r²SCAN single point with band energies (8 atoms, 252 k-points, bands at 176 k-points, spin-polarised): 69 s on 16 vCPUs (Intel Xeon).", "r²SCAN single point with band energies, 3 runs (8 atoms, spin-polarised): from 53 s (72 k-points, bands at 18 k-points) to 2.0 min (252 k-points, bands at 39 k-points) on 4 vCPUs (Intel Xeon), summing to 4.7 min.", "r²SCAN+SOC single point with band energies, 2 runs (8 atoms, 72 k-points): 76 s (bands at 18 k-points) and 4.7 min (with a search for the band edges over many further k-points) on 16 vCPUs (Intel Xeon).", "Together these used 4.4 vCPU-hours."]}}